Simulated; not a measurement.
{"film": "ZrSi2", "face": "ZrSi₂(021)", "precursor": "ZrI4", "co_reactants": ["SiH3CH3"], "about": "A calculated cycle of thermal atomic layer deposition (ALD), in growth on one face of the film itself, so it says nothing of nucleation on another material. Its values are calculated, and use a measurement only where they say so. The precursor and the process may never have been tried, and volatility wasn't calculated. * marks an adsorbed species, (g) a gas and (s) a solid. Formulas show which atoms are joined, and no multiple bonds.", "caveat": "In rev-vdW-DF2's tests of this slab with Cl, CO and an adatom, a finer k-mesh than the energies' moved an energy of adsorption by up to 0.02 eV (1.3%), a wider cell (where the site was the same) by 0.03 eV (2.3%), and more held layers by 0.10 eV (7.1%), where the percentages are of those energies' mean size. By rev-vdW-DF2's static energies this ending would take up more Si even at the film's Si-poor limit, so a lone fragment here binds to a face that would probably be partly covered.", "series": ["Thermal ALD on ZrSi₂(021) with SiH3CH3, in which the metal's precursor changes", "Thermal ALD on ZrSi₂(021) from ZrI4, in which the co-reactant changes", "Thermal ALD from ZrI4 and SiH3CH3, in which the film or its face changes"], "conditions": "ZrI4 at 10 Pa for 2 s, then SiH3CH3 at 100 Pa for 10 s, each followed by 5 s in vacuum.", "method": {"slab": "The slab was cut from the crystal at rev-vdW-DF2's lattice (a = 3.698, b = 14.789, c = 3.674 Å), and is 8.9 Å thick, with its lowest 56% of atoms held and Si outermost. In rev-vdW-DF2 it had the lowest surface energy, by only 2.8%, of 36 endings of 9 low-index faces that aren't polar, each in its smallest cell, at chemical potentials midway between those of the film's equilibria with its two neighbouring solids.", "dft": "Plane-wave PAW DFT in our DFT code. Each adsorbed fragment and each step was calculated alone on a slab about 11 to 14 Å wide. Learned potentials proposed poses and paths, and rev-vdW-DF2 gave the structures and the adsorbates' harmonic vibrations. r²SCAN+rVV10, optB88-vdW and RPBE are single points on those. optB88-vdW is close kin to rev-vdW-DF2, so their agreement shows little. RPBE has no dispersion, and can leave a molecule unbound on those structures, which acts as a false barrier to its landing, so its kinetics means little for bulky precursors.", "network": "The steps were listed by rule: the loss of each ligand, the scissions of small fragments, chosen transfers of H and of ligands, and the ways to volatile products. A step outside that list may be faster. A metal complex or silane that any of our cycles doses is taken only in the pose in which it lands, even where a step makes it on the face. Some have a form that is lower by 0.2 to about 2 eV, so such a step can be far too slow. No step here joins C* to C2*, which can matter. ", "rates": "Harmonic transition-state theory, on the adsorbates' own modes less a saddle's lowest, with those under 50 cm⁻¹ raised to that, and ideal gases with their full entropy. There's no tunnelling, and equivalent paths count once. Diffusion and a molecule's landing in its adsorbed state are assumed to have no barrier. An atom joins or leaves a solid, with no barrier, as a bare adatom. On a flat face a lone one usually lies well above the solid, so the last ligand may leave more easily at a real step or island. A metal atom can also do so with one of the face's O, as at a kink, and in a further run with one halogen. Either can give etching, which may or may not be real. Where DFT's layers of a compound film's own elements, or of Al or Zn, gather into islands, atoms also pass straight between those and the solids, which can speed etching as well as growth, though a step's values are a lone adatom's. Other atoms first have to leave theirs.", "simulation": "Our own mean-field rate equations, with 15 sites a nm² and nothing fitted to measurements, ran from the clean face for up to 100 cycles. Residues can go on building up for thousands, so even a growth that isn't marked as still changing may later fall, or stop. By-products never return, one with a metal, Si or B but no C or H leaves no faster than its vapour pressure in that functional allows (where it isn't also a reactant, and the calculated solids and 100 Pa of O2 can make it up; RPBE's is often many powers of ten above the others', and can give false etching), and the face keeps its structure. In a cycle, residues stay on top and block the face, and a solid that their chemical potentials favour is only noted. The precursor was also run by itself, on the steps that all its cycles on this face share, and once more with its metal's carbides, nitrides, oxides and phosphides free to grow and one atomic layer of the film within reach. Any carbon of its own can also become graphite, with no barrier, in a third such run, and in no other. In those three its own O, and its N except on a nitride, are crowded as its other fragments are. No other solid has a surface of its own, so the model can miss the growth of an oxide that ends a real window. The cycles ended sooner only where they repeated exactly, or were very slow to integrate. Any others are marked as still changing if their deposit varied by over 5% plus 0.005 atoms a nm² in the last 30, unless they swing. A swing's mean can depend on the time steps. The metal and each calculated compound of the film's two elements can grow, with no barrier to nucleation or to mixing, though a bare metal atom reaches a compound only through its pure solid, and one atomic layer of the earlier film can react in each cycle, or in the whole of a reactant's run by itself. Many windows rest on that depth. Si or B that nothing takes up stays adsorbed, so its dose limits itself by assumption. Bare foreign adatoms that are under 1e-20 a site name no solid, unless the face also holds islands of them, or bare carbon chains.", "crowding": "A fragment's binding weakens as in DFT's layers of it, or of one with the same two or more atoms other than H, and steeply beyond the densest, which a small cell can make too sharp for a large ligand. Any other, and NH3, is raised by the layer's spreading pressure times its van der Waals footprint, and if it's volatile by at most its binding. Any attraction in DFT's layers is left out, unless single atoms gather into islands. A gas with a calculated vapour pressure counts as volatile above 1e-4 Pa, a sharp switch that can itself start or stop the growth. Only this cycle's own layers lend their curves, so another cycle on this face may crowd the same fragment differently. A molecule that may lie on top of the layer takes almost no room, so one that evaporates slowly can pile up past a layer. A metal complex's saddle is raised as its reactants are, and any other by the mean of its two sides. There are no hydrogen bonds between unlike species, so NH3 and H2O are hindered too much. In 5678 of our rev-vdW-DF2 calculations of a fragment or a saddle in a layer of another, made after this rule was chosen, the mean rise was 0.52 eV, and 0.80 eV by this rule, whose mean error was 0.50 eV (77% of the rises' mean size). 40% of those layers were of O, CO, Cl or F, and 75% on pure metals. A full layer can jam, since a step's products need their whole size in it, which can give a false lack of growth. Growth can be very sensitive to those sizes: making one residue 7% smaller cut one cycle's a hundredfold, and giving fragments that differ only in H their own sizes, in place of one, moved some onsets by over 200 K, in several functionals alike. The model also assumes that H crowds only H, that bare metal atoms crowd only each other, that a co-reactant's own O, N, halogen, Si, B, Al or Zn species crowd only each other (but for O beside a halide or oxide precursor), and that all the rest crowd each other. In DFT's layers those groups do crowd each other. The assumption stands in for a real layer's defects and for reactions on top of it, so the groups' amounts can add up to more than a real face holds. One further run has a single group."}, "checks_against_measurements": ["This model missed our pass mark against published processes (70% of each outcome right, and temperatures within 50 K, better than guessing their median and 75% in order). So did an earlier version, whose cases guided its changes. It ran at its own doses, on flat faces, and is fitted to no case, but wasn't built blind to any. Growth counted, self-limited or not, at any temperature that the paper tried, unless one foreign solid stayed favoured. The figures are rev-vdW-DF2's. Its new cases are too few for a pass. Of 6 processes that grew the metal, it grew it in 3, but all of those are just old cases with one more dose. In 6 that grew an oxide or a nitride, it grew no metal, but nothing else either. For 7 precursors, its temperatures of decomposition were a mean 219 K from the published ones (42% of the absolute temperature; +162 K with its sign), or 120 K (23%; +40 K) if their carbon can become graphite, against 85 K for guessing their median. Many of the published ones are only upper bounds, and one is disputed. On the old cases, which are no test of the changes, it grew the metal in 19 of the 24 that did (RPBE in 4, and rev-vdW-DF2 in 2 if every adsorbate crowds every other), and wrongly in 3 of the 11 that didn't. It was off by 78 K (16%; +58 K) in 18 lowest reported temperatures of growth, against 47 K for guessing, and by 267 K (50%; +255 K) in 8 of decomposition, or 126 K (24%; +37 K) with graphite, against 86 K. Temperatures outside 50 to 650 °C count as those ends, and without graphite 9 of the 15 precursors didn't decompose below 650 °C. Most of the processes that grew the metal burn the ligands of Ru, Rh or Ir, and none confirms the model's growth from a chloride, or of a silicide or an aluminide.", "The model also missed our pass mark on published processes for Co, Cu, Ni, Pt, W and four nitrides, with no silicide or aluminide among them. They were listed beforehand, but the model was then changed after runs on closely related cycles, and a few weren't calculated. In rev-vdW-DF2 it grew the metal in 13 of 15 that did (7 if every adsorbate crowds every other, and 4 in RPBE), though two of those were only a Cu precursor's own decomposition. The count stayed at 13 until more of nitrogen's steps were added, which made it 14, but that came after these results had been seen, so the gain is no test. It grew the metal in just 2 of 12 more that had been set aside as poorer tests. It grew a conducting nitride in 2 of 10 that did, and only from 450 °C. Of 28 that gave an oxide, another nitride or nothing, it wrongly grew the conductor in 11 (4 with that crowding), and nothing in 14. With O₂ or O₃ as the only co-reactant, all 12 processes of Co, Cu, Ni and W really gave oxides, but it gave the metal in 7. It was off by a mean 122 K (23% of the absolute temperature; +89 K with its sign) in 11 lowest reported temperatures of growth, most of all on the nitrides, against 79 K for guessing their median. In 11 temperatures of decomposition, many only bounds and none on Cu or Ni, it was off by 264 K (51%; +264 K), or 135 K (26%; +84 K) with graphite, against 66 K. Those figures count as 650 °C the 2 that didn't grow below that, and the 7 that didn't decompose (1 with graphite).", "Against the tabulated enthalpies of 26 whole reactions of 12 precursors (halides, carbonyls and RuO₄), for each molecule of precursor, the mean absolute error was 1.57 eV (47% of the mean size) in rev-vdW-DF2, 1.59 (47%) in r²SCAN+rVV10, 1.94 (57%) in optB88-vdW and 1.76 (52%) in RPBE. Every one was too far uphill in every method, so the methods' spread doesn't show this error. VASP repeated three of them in all but RPBE, and was a further 0.05 to 0.36 eV uphill (2% to 13% of the error). In rev-vdW-DF2, 93 differences between them of over 0.3 eV (5.1 on average) were 15% off, and 95% had the right sign. So rev-vdW-DF2 missed our pass mark (0.5 eV and 15%). For 3 that burn two precursors' ligands, the mean absolute error was 5.53 eV (8.9% of the mean size) in rev-vdW-DF2, 4.46 (7.1%) in r²SCAN+rVV10, 5.67 (9.1%) in optB88-vdW and 4.88 (7.8%) in RPBE. So rev-vdW-DF2 missed our pass mark (the same).", "Against 15 barriers of small molecules on Ru, Rh, Ir and NiAl, derived from measurements (three are those of functionals that match molecular beams, one of them RPBE), the mean absolute error was 0.41 eV (46% of the mean size) in rev-vdW-DF2, 0.50 (55%) in r²SCAN+rVV10, 0.35 (39%) in optB88-vdW and 0.16 (18%) in RPBE. On average rev-vdW-DF2 put the 7 from the gas 0.56 eV (77%) too low, the 5 splittings on the surface 0.29 eV (31%) too low and the 3 recombinations 0.28 eV (22%) too high. In rev-vdW-DF2, 29 differences between them of over 0.2 eV (0.87 on average) were 58% off, and 86% had the right sign. So rev-vdW-DF2 missed our pass mark (0.2 eV and 25%, with differences under 50% off and 85% right in sign). RPBE met it. Trends between faces are barely tested. No measured case had a halogen, a precursor or a large ligand, or was on Mo or a silicide.", "Against 9 binding energies of H, O and small molecules on Ru, Rh and Ir, derived from measurements, the mean absolute error was 0.33 eV (29% of the mean size) in rev-vdW-DF2, 0.49 (43%) in r²SCAN+rVV10, 0.33 (29%) in optB88-vdW and 0.29 (25%) in RPBE. In rev-vdW-DF2, all of them were too strong. RPBE's error is mostly that of NH₃ and two alkanes, which it binds too weakly or not at all. In rev-vdW-DF2, 7 differences between them of over 0.2 eV (0.61 on average) were 25% off, and 100% had the right sign. So rev-vdW-DF2 missed our pass mark (0.2 eV and 25%, with differences under 50% off and 85% right in sign). Trends between faces are barely tested. No measured case had a halogen, a precursor or a large ligand, or was on Mo or a compound."], "this_network": {"fragments": 48, "steps": {"with a saddle": 63, "with no saddle on their lowest proposed path": 3, "with an estimated top": 6, "dropped, since a fragment of theirs falls apart by itself": 1, "left out for want of a value": 1}, "layers": 11, "left_out": ["ZrI4* + SiH3* → ZrI3* + SiH3I*"]}, "how_steps_are_given": "Each functional's list is the reaction energy and the barrier (electronic, in eV), and log10 of the rate constant per second at 200, 300 and 400 °C. All are for the bare face, and count from reactants that lie apart, so crowding changes them. A rate is the constant times each reactant's coverage, and a landing's is for one site at its dose's pressure. The bonds and the prefactor are rev-vdW-DF2's, and the prefactor goes with the electronic barrier at 300 °C. The lists of fastest steps rank only scissions, chosen transfers and desorption, and not additions or most other reverse steps, which may be faster.", "cycle": {"simulation": "rev-vdW-DF2's at 450 °C", "outcome": "self-limited growth, with solid C favoured", "its last cycle's balance for each Zr atom, to two figures, without traces but with side reactions, which an endless supply of gas can make huge": "ZrI4(g) + 4 SiH3CH3(g) → ZrSi2(s) + 2 SiI2(g) + 2 C2H2(g) + 9.9 H2(g) + 0.06 I(g)", "route": "One closed route along that cycle's net flows, for one unit of ZrSi2. Others run beside it, so its net reaction needn't be the balance.", "net": {"reaction": "ZrI4(g) + 4 SiH3CH3(g) → ZrSi2(s) + 2 SiI2(g) + 2 C2H2(g) + 10 H2(g)", "electronic energy, and free energy at 200, 300 and 400 °C with each gas at 1 bar, in eV": {"rev-vdW-DF2": [10.49, 4.24, 3.18, 2.09], "r²SCAN+rVV10": [12.19, 5.94, 4.88, 3.79], "optB88-vdW": [10.85, 4.6, 3.54, 2.45], "RPBE": [10.89, 4.64, 3.58, 2.49]}, "agreement": "The functionals agree on the sign at 300 °C, where they differ by up to 1.70 eV, or 45% of its mean size."}, "doses": [{"dose": "ZrI4", "sum": "ZrI4(g) + 4 Si* → ZrSi2(s) + 2 SiI2(g)", "steps": [{"step": "ZrI4(g) → ZrI4*", "rev-vdW-DF2": [-2.29, 0.0, 3.5, 3.5, 3.4], "r²SCAN+rVV10": [-2.35, 0.0, 3.5, 3.5, 3.4], "optB88-vdW": [-2.26, 0.0, 3.5, 3.5, 3.4], "RPBE": [-0.61, 0.0, 3.5, 3.5, 3.2]}, {"step": "ZrI4* → ZrI3* + I*", "rev-vdW-DF2": [-0.94, 0.1, 11.3, 11.4, 11.6], "r²SCAN+rVV10": [-0.93, 0.06, 11.7, 11.8, 11.9], "optB88-vdW": [-0.8, 0.1, 11.3, 11.5, 11.6], "RPBE": [-0.63, 0.35, 8.6, 9.2, 9.7], "bonds_at_the_saddle": "Zr–I 3.40 Å", "log10_prefactor": 12.3}, {"step": "ZrI3* → ZrI2* + I*", "rev-vdW-DF2": [-0.17, 0.43, 7.9, 8.7, 9.2], "r²SCAN+rVV10": [-0.26, 0.5, 7.1, 8.0, 8.7], "optB88-vdW": [-0.13, 0.46, 7.6, 8.4, 9.0], "RPBE": [-0.24, 0.46, 7.6, 8.4, 9.0], "bonds_at_the_saddle": "Zr–I 3.53 Å", "log10_prefactor": 12.4}, {"step": "ZrI2* → ZrI* + I*", "rev-vdW-DF2": [0.07, 0.6, 6.0, 7.1, 7.9], "r²SCAN+rVV10": [-0.02, 0.66, 5.4, 6.6, 7.5], "optB88-vdW": [0.06, 0.58, 6.2, 7.3, 8.0], "RPBE": [-0.11, 0.52, 6.9, 7.9, 8.5], "bonds_at_the_saddle": "Zr–I 3.19 Å", "log10_prefactor": 12.4}, {"step": "ZrI* → Zr* + I*", "rev-vdW-DF2": [0.43, 1.06, 1.1, 3.0, 4.4], "r²SCAN+rVV10": [0.44, 1.22, -0.7, 1.6, 3.2], "optB88-vdW": [0.52, 1.14, 0.2, 2.3, 3.8], "RPBE": [0.68, 1.35, -2.1, 0.5, 2.2], "bonds_at_the_saddle": "Zr–I 4.31 Å", "log10_prefactor": 12.4}, {"step": "Si* + I* → SiI*", "times": "2", "rev-vdW-DF2": [0.54, 0.89, 2.8, 4.4, 5.6], "r²SCAN+rVV10": [0.59, 1.08, 0.8, 2.8, 4.2], "optB88-vdW": [0.57, 0.95, 2.1, 3.9, 5.1], "RPBE": [0.27, 0.9, 2.7, 4.3, 5.5], "bonds_at_the_saddle": "Si–I 3.42 Å", "log10_prefactor": 12.3}, {"step": "SiI* + I* → SiI2*", "times": "2", "rev-vdW-DF2": [1.06, 1.06, 1.9, 3.7, 5.1], "r²SCAN+rVV10": [1.22, 1.3, -1.2, 1.2, 2.9], "optB88-vdW": [1.0, 1.01, 1.9, 3.7, 5.0], "RPBE": [1.11, 1.26, -0.8, 1.5, 3.2], "bonds_at_the_saddle": "Si–I 3.36 Å", "log10_prefactor": 13.1}, {"step": "SiI2* → SiI2(g)", "times": "2", "rev-vdW-DF2": [2.54, 2.54, -8.9, -4.4, -1.2], "r²SCAN+rVV10": [2.81, 2.81, -11.8, -6.8, -3.3], "optB88-vdW": [2.45, 2.45, -7.9, -3.6, -0.6], "RPBE": [1.59, 1.59, 1.2, 3.9, 5.8], "log10_prefactor": 17.9}, {"step": "Zr* → Zr(s)", "reaction_energy_eV": {"rev-vdW-DF2": 0.42, "r²SCAN+rVV10": 0.54, "optB88-vdW": 0.37, "RPBE": 0.44}}, {"step": "1/2 Zr(s) + Si* → 1/2 ZrSi2(s)", "times": "2", "reaction_energy_eV": {"rev-vdW-DF2": -0.78, "r²SCAN+rVV10": -0.8, "optB88-vdW": -0.73, "RPBE": -0.72}}]}, {"dose": "SiH3CH3", "sum": "4 SiH3CH3(g) → 2 C2H2(g) + 10 H2(g) + 4 Si*", "steps": [{"step": "SiH3CH3(g) → SiH3CH3*", "times": "4", "rev-vdW-DF2": [-0.47, 0.0, 5.1, 5.0, 5.0], "r²SCAN+rVV10": [-0.47, 0.0, 5.1, 5.0, 5.0], "optB88-vdW": [-0.5, 0.0, 5.1, 5.0, 5.0], "RPBE": [0.13, 0.13, 0.7, 1.1, 1.5]}, {"step": "SiH3CH3* → SiH2CH3* + H*", "times": "4", "note": "Its top is the highest of several saddles.", "rev-vdW-DF2": [-1.34, 0.22, 10.1, 10.5, 10.8], "r²SCAN+rVV10": [-1.53, 0.24, 10.0, 10.4, 10.6], "optB88-vdW": [-1.25, 0.27, 9.6, 10.1, 10.4], "RPBE": [-1.2, 0.31, 9.2, 9.7, 10.1], "bonds_at_the_saddle": "Si–H 1.53 Å", "log10_prefactor": 12.5}, {"step": "SiH2CH3* → SiHCH3* + H*", "times": "4", "rev-vdW-DF2": [-0.29, 0.46, 8.9, 9.7, 10.2], "r²SCAN+rVV10": [-0.39, 0.48, 8.8, 9.5, 10.1], "optB88-vdW": [-0.19, 0.57, 7.8, 8.7, 9.4], "RPBE": [-0.26, 0.52, 8.4, 9.2, 9.8], "bonds_at_the_saddle": "Si–H 2.18 Å", "log10_prefactor": 13.7}, {"step": "SiHCH3* → SiCH3* + H*", "times": "4", "rev-vdW-DF2": [-0.42, 0.28, 10.9, 11.4, 11.7], "r²SCAN+rVV10": [-0.46, 0.29, 10.8, 11.3, 11.6], "optB88-vdW": [-0.36, 0.31, 10.6, 11.1, 11.4], "RPBE": [-0.46, 0.27, 11.0, 11.4, 11.7], "bonds_at_the_saddle": "Si–H 2.07 Å", "log10_prefactor": 13.8}, {"step": "SiCH3* → CH3* + Si*", "times": "4", "rev-vdW-DF2": [-0.2, 1.68, -5.3, -2.2, -0.1], "r²SCAN+rVV10": [-0.25, 1.84, -7.1, -3.7, -1.3], "optB88-vdW": [-0.23, 1.65, -5.0, -2.0, 0.1], "RPBE": [0.02, 1.85, -7.2, -3.8, -1.4], "bonds_at_the_saddle": "C–Si 2.29 Å", "log10_prefactor": 12.5}, {"step": "CH3* → CH2* + H*", "times": "4", "rev-vdW-DF2": [0.31, 1.05, 3.0, 4.7, 5.9], "r²SCAN+rVV10": [0.3, 1.15, 2.0, 3.9, 5.2], "optB88-vdW": [0.3, 1.08, 2.7, 4.5, 5.7], "RPBE": [0.39, 1.14, 2.1, 4.0, 5.3], "bonds_at_the_saddle": "C–H 1.79 Å", "log10_prefactor": 14.0}, {"step": "CH2* → CH* + H*", "times": "4", "rev-vdW-DF2": [-0.38, 0.76, 6.0, 7.2, 8.0], "r²SCAN+rVV10": [-0.44, 0.88, 4.7, 6.1, 7.1], "optB88-vdW": [-0.32, 0.83, 5.2, 6.6, 7.5], "RPBE": [-0.29, 0.88, 4.7, 6.1, 7.1], "bonds_at_the_saddle": "C–H 1.63 Å", "log10_prefactor": 13.9}, {"step": "CH* → C* + H*", "times": "2", "rev-vdW-DF2": [0.1, 1.62, -3.0, -0.1, 1.9], "r²SCAN+rVV10": [0.07, 1.73, -4.1, -1.1, 1.0], "optB88-vdW": [0.06, 1.6, -2.8, 0.0, 2.0], "RPBE": [0.19, 1.65, -3.4, -0.5, 1.6], "bonds_at_the_saddle": "C–H 1.68 Å", "log10_prefactor": 14.1}, {"step": "CH* + C* → CHC*", "times": "2", "rev-vdW-DF2": [0.7, 1.85, -6.5, -3.1, -0.7], "r²SCAN+rVV10": [0.84, 2.13, -9.5, -5.6, -2.8], "optB88-vdW": [0.69, 1.83, -6.3, -2.9, -0.5], "RPBE": [0.7, 1.91, -7.1, -3.6, -1.1], "bonds_at_the_saddle": "C–C 2.25 Å", "log10_prefactor": 13.2}, {"step": "CHC* + H* → C2H2*", "times": "2", "rev-vdW-DF2": [-0.2, 0.66, 6.2, 7.4, 8.2], "r²SCAN+rVV10": [-0.22, 0.8, 4.8, 6.2, 7.2], "optB88-vdW": [-0.19, 0.73, 5.4, 6.7, 7.7], "RPBE": [-0.35, 0.64, 6.4, 7.5, 8.3], "bonds_at_the_saddle": "C–H 1.53 Å", "log10_prefactor": 13.2}, {"step": "C2H2* → C2H2(g)", "times": "2", "rev-vdW-DF2": [2.54, 2.54, -9.1, -4.5, -1.3], "r²SCAN+rVV10": [2.76, 2.76, -11.5, -6.5, -3.0], "optB88-vdW": [2.46, 2.46, -8.3, -3.9, -0.8], "RPBE": [1.9, 1.9, -2.3, 1.1, 3.5], "log10_prefactor": 17.8}, {"step": "2 H* → H2*", "times": "10", "rev-vdW-DF2": [0.97, 1.3, 0.1, 2.5, 4.1], "r²SCAN+rVV10": [1.15, 1.46, -1.6, 1.0, 2.9], "optB88-vdW": [0.96, 1.33, -0.2, 2.1, 3.8], "RPBE": [0.93, 1.29, 0.2, 2.5, 4.1], "bonds_at_the_saddle": "H–H 1.20 Å", "log10_prefactor": 13.8}, {"step": "H2* → H2(g)", "times": "10", "rev-vdW-DF2": [0.14, 0.14, 13.0, 13.1, 13.1], "r²SCAN+rVV10": [0.17, 0.17, 13.0, 13.1, 13.1], "optB88-vdW": [0.11, 0.11, 13.0, 13.1, 13.1], "RPBE": [-0.06, 0.0, 13.0, 13.1, 13.1], "log10_prefactor": 14.3}]}]}, "competing_reactions": {"fastest_steps_of_each_reactant_and_ligand": {"ZrI4*": [{"step": "ZrI4* → ZrI3* + I*", "values": "as above"}, {"step": "ZrI4* + Si* → ZrI3* + SiI*", "rev-vdW-DF2": [-0.4, 0.36, 8.3, 9.0, 9.4], "r²SCAN+rVV10": [-0.34, 0.51, 6.8, 7.7, 8.4], "optB88-vdW": [-0.24, 0.34, 8.6, 9.2, 9.6], "RPBE": [-0.36, 0.71, 4.6, 5.9, 6.9], "bonds_at_the_saddle": "Zr–I 2.96 Å, I–Si 3.79 Å", "log10_prefactor": 12.2}, {"step": "ZrI4* → ZrI4(g)", "rev-vdW-DF2": [2.29, 2.29, -6.0, -2.0, 0.9], "r²SCAN+rVV10": [2.35, 2.35, -6.6, -2.5, 0.4], "optB88-vdW": [2.26, 2.26, -5.7, -1.7, 1.1], "RPBE": [0.61, 0.61, 11.8, 12.8, 13.1], "log10_prefactor": 18.2}], "SiH3CH3*": [{"step": "SiH3CH3* → SiH3CH3(g)", "rev-vdW-DF2": [0.47, 0.47, 11.1, 11.7, 12.2], "r²SCAN+rVV10": [0.47, 0.47, 11.0, 11.7, 12.2], "optB88-vdW": [0.5, 0.5, 10.7, 11.5, 12.0], "RPBE": [-0.13, 0.0, 13.0, 13.1, 13.1], "log10_prefactor": 15.9}, {"step": "SiH3CH3* → SiH2CH3* + H*", "values": "as above"}, {"step": "SiH3CH3* → SiH3* + CH3*", "rev-vdW-DF2": [-1.28, 1.01, 1.0, 2.8, 4.1], "r²SCAN+rVV10": [-1.48, 1.05, 0.6, 2.5, 3.8], "optB88-vdW": [-1.18, 1.11, -0.1, 1.9, 3.3], "RPBE": [-1.02, 1.09, 0.1, 2.1, 3.5], "bonds_at_the_saddle": "C–Si 2.24 Å", "log10_prefactor": 11.7}]}, "the_precursor_alone": {"about": "One dose and purge of the precursor on the clean face at 400 °C, in rev-vdW-DF2's simulation.", "gases_given_off_less_taken_up_per_nm2": {"ZrI4(g)": -0.69}, "left_on_each_nm2": {"Si*": 4.3, "I*": 2.7}, "one_of_its_routes": "ZrSi2(s) + ZrI4(g) → 2 ZrSi(s) + 4 I*", "steps": [{"step": "ZrI4(g) → ZrI4*", "values": "as above"}, {"step": "ZrI4* → ZrI3* + I*", "values": "as above"}, {"step": "ZrI3* → ZrI2* + I*", "values": "as above"}, {"step": "ZrI2* → ZrI* + I*", "values": "as above"}, {"step": "ZrI* → Zr* + I*", "values": "as above"}, {"step": "Zr* → Zr(s)", "values": "as above"}, {"step": "ZrSi2(s) → ZrSi(s) + Si*", "times": "2", "reaction_energy_eV": {"rev-vdW-DF2": -0.1, "r²SCAN+rVV10": -0.19, "optB88-vdW": -0.13, "RPBE": -0.17}}, {"step": "1/2 Zr(s) + Si* → 1/2 ZrSi2(s)", "times": "2", "values": "as above"}]}, "by_thermodynamics": {"about": "Each reactant's most favourable overall reaction by itself or with the film, whatever its rate, among the calculated solids and this network's gases, by rev-vdW-DF2's free energy at 300 °C.", "ZrI4": "none", "SiH3CH3": {"reaction": "SiH3CH3(g) → SiC(s) + 3 H2(g)", "electronic energy, and free energy at 200, 300 and 400 °C with each gas at 1 bar, in eV": {"rev-vdW-DF2": [-0.01, -1.2, -1.38, -1.57], "r²SCAN+rVV10": [0.08, -1.11, -1.29, -1.48], "optB88-vdW": [0.03, -1.17, -1.35, -1.53], "RPBE": [0.6, -0.59, -0.77, -0.96]}, "agreement": "The functionals agree on the sign at 300 °C, where they differ by up to 0.61 eV, or 51% of its mean size."}}, "decomposition_in_the_gas": {"method": "Single points in Gaussian bases in our DFT code, on PBE0-D3(BJ) structures, for the single steps that a search with the learned potential OrbMol-v2 found likeliest. Saddles have transition-state theory's rates, and bonds that break without one a ceiling, from rejoining at every collision. The rates are for 10 Pa of the vapour in 100 Pa of N2, and are forward ones alone, so less is lost where the products rejoin. Surfaces, chains and routes of several steps aren't counted, and can be far faster. Against 5 measured rates of silanes' and aluminium alkyls' eliminations at high pressure, the rates were off by a mean factor of 18.1 in ωB97M-V, 19.8 in PBE0-D3(BJ) and 86.0 in r²SCAN-D4. As free-energy barriers, in ωB97M-V, 8 differences between them of over 0.2 eV (0.68 on average) were 29% off, and 100% had the right sign. So ωB97M-V missed our pass mark (tenfold, with differences under 50% off and 85% right in sign). No transition metal's rate was checked, nor the slowing at low pressure. These rates aren't in the simulation.", "ZrI4": {"fastest_at_400_°C": "ZrI4 → ZrI3 + I", "log10 of a ceiling on the calculated channels' forward rate per second at 200, 300 and 400 °C": {"ωB97M-V": [-17.0, -11.7, -8.0], "PBE0-D3(BJ)": [-19.2, -13.4, -9.4], "r²SCAN-D4": [-19.3, -13.5, -9.5], "ωB97M(2)": [-19.6, -13.7, -9.7], "CCSD(T)": [-19.5, -13.6, -9.6]}}, "SiH3CH3": {"fastest_at_400_°C": "SiH3CH3 → SiHCH3 + H2", "doubts": ["This molecule is one of the check's. At 915 °C and high pressure, ωB97M-V's rate for single molecules is 1.8 times too slow."], "log10 of the calculated channels' forward rate per second at 200, 300 and 400 °C": {"ωB97M-V": [-14.1, -9.2, -5.7], "PBE0-D3(BJ)": [-12.9, -8.2, -4.9], "r²SCAN-D4": [-12.6, -7.9, -4.7], "ωB97M(2)": [-15.1, -10.0, -6.4], "CCSD(T)": [-14.6, -9.5, -6.0]}}}}, "simulated_growth": {"about": "Simulated every 25 °C. Growth is the metal's atoms a nm² in the last cycle, and counts from 0.15. It's unlimited, as in chemical vapour deposition, if it's over 30 or if a dose of the precursor by itself still deposits over a quarter as much after 200 to 1,900 s of it, on the shared steps, which lack any traps or routes that this cycle's add. That deposit may then still be changing, by tenfold or more. What one reactant deposits otherwise is named at about that share, and etching is a net loss of the metal. Such rates assume an endless supply of gas. Self-limited growth needn't be saturated, since the cycle may clear the residues that stop a reactant by itself. A window is where growth is self-limited, the metal's share of the deposit is within 9 at.% of the film's, the precursor doesn't go on depositing with its residues, and no foreign solid is named. One is named only if it's favoured at the end of every dose (in unlimited growth, of the precursor's), among the elements and the incomplete set of compounds, nearly all binary, that were calculated. The face also has to hold over one atom a nm² of each of its foreign elements, even if only in whole ligands, so a solid may be favoured within a window too. Of several, the one that gains most for each of its atoms is named, though another may be more stable. All four functionals put every checked deposition from a halide, a carbonyl or RuO4 too far uphill, by about half of its enthalpy's mean size, so a lack of growth, or etching, may be false even where they agree.", "rev-vdW-DF2": {"outcomes": {"50 to 75 °C": "no growth of ZrSi2", "100 to 175 °C": "no growth of ZrSi2, with solid SiC favoured", "200 to 425 °C": "no growth of ZrSi2, with solid C favoured", "450 to 600 °C": "self-limited growth, with solid C favoured", "625 to 650 °C": "self-limited growth, with solid C favoured; a dose converts or removes nearly all of the main solid within reach, so the amounts may depend on that assumed depth"}, "°C": [100, 150, 200, 250, 300, 350, 400], "Zr in a cycle": [0, 0, 0, 0, 0.01, 0, 0.036], "Si in a cycle": [0, 0, 0, 0, 0.02, 0.0071, 0.071], "Zr from the precursor alone": [0, 0, 0, 0, 0, 0, 0], "still_changing_in_the_last_cycle": "275 °C", "at_400_°C_where_the_cycles_give_no_growth": {"left_on_each_nm2": {"C2*": 6.5, "Si*": 5.2, "SiCH3*": 4.5, "C*": 0.12}, "most_limiting_step": "C2H2* → C2H2(g), in the dose and purge of SiH3CH3. Its barrier on the bare face is 2.54 eV. Made ten times faster both ways, it raises the growth a few cycles later from 0.036 to 0.083, the most of 13 tried that pile up no residue. Over the last 20 of 200 more cycles the mean growth is 0.083 with that haste, and 0.036 without."}}, "r²SCAN+rVV10": {"outcomes": {"50 to 100 °C": "no growth of ZrSi2", "125 to 225 °C": "no growth of ZrSi2, with solid SiC favoured", "250 to 550 °C": "no growth of ZrSi2, with solid C favoured", "575 to 650 °C": "self-limited growth, with solid C favoured"}, "°C": [100, 150, 200, 250, 300, 350, 400], "Zr in a cycle": [0, 0, 0, 0, 0, 0, 0.013], "Si in a cycle": [0, 0, 0, 0, 0, 0.0052, 0.027], "Zr from the precursor alone": [0, 0, 0, 0.0066, 0.011, 0, 0], "still_changing_in_the_last_cycle": "50 and 400 °C", "at_400_°C_where_the_cycles_give_no_growth": {"left_on_each_nm2": {"SiCH3*": 6.2, "C2*": 5.6, "Si*": 1.0, "C*": 0.51}, "most_limiting_step": "None was confirmed. Making SiI2* → SiI2(g) ten times faster both ways raises the growth a few cycles later from 0.01 to 0.02, the most of 13 tried that pile up no residue, but that gain fades. Over the last 20 of 200 more cycles the mean growth is 7.1e-05 with that haste, and 8.3e-05 without. No other step was followed so long."}}, "optB88-vdW": {"outcomes": {"50 to 75 °C": "no growth of ZrSi2", "100 to 175 °C": "no growth of ZrSi2, with solid SiC favoured", "200 to 250 °C": "no growth of ZrSi2, with solid C favoured", "275 to 300 °C": "no growth of ZrSi2, with solid SiC favoured", "325 to 425 °C": "no growth of ZrSi2, with solid C favoured", "450 to 600 °C": "self-limited growth, with solid C favoured", "625 to 650 °C": "self-limited growth, with solid C favoured; a dose converts or removes nearly all of the main solid within reach, so the amounts may depend on that assumed depth"}, "°C": [100, 150, 200, 250, 300, 350, 400], "Zr in a cycle": [0, 0, 0, 0, 0.0087, 0.0065, 0.05], "Si in a cycle": [0, 0, 0, 0.0068, 0.017, 0.013, 0.099], "Zr from the precursor alone": [0, 0, 0, 0.026, 0, 0, 0], "still_changing_in_the_last_cycle": "300 to 325 °C", "at_400_°C_where_the_cycles_give_no_growth": {"left_on_each_nm2": {"Si*": 9.2, "C2*": 6.5, "SiCH3*": 2.9, "C*": 0.17}, "most_limiting_step": "C2H2* → C2H2(g), in the dose and purge of SiH3CH3. Its barrier on the bare face is 2.46 eV. Made ten times faster both ways, it raises the growth a few cycles later from 0.05 to 0.11, the most of 13 tried that pile up no residue. Over the last 20 of 200 more cycles the mean growth is 0.11 with that haste, and 0.05 without."}}, "RPBE": {"outcomes": {"50 to 225 °C": "no growth of ZrSi2", "250 to 275 °C": "no growth of ZrSi2, with solid SiC favoured", "300 to 525 °C": "no growth of ZrSi2, with solid C favoured", "550 to 650 °C": "no growth of ZrSi2, with solid SiC favoured"}, "°C": [100, 150, 200, 250, 300, 350, 400], "Zr in a cycle": [0, 0, 0, 0, 0, 0.0074, 0.0098], "Si in a cycle": [0, 0, 0, 0.0071, 0.013, 0.022, 0.019], "Zr from the precursor alone": [0, 0, 0, 0, 0, 0, 0], "still_changing_in_the_last_cycle": "400 °C", "at_400_°C_where_the_cycles_give_no_growth": {"left_on_each_nm2": {"Si*": 6.1, "C*": 1.3, "SiCH3*": 0.48}, "most_limiting_step": "ZrI4* → ZrI3* + I*, in the dose and purge of ZrI4. Its barrier on the bare face is 0.35 eV. Made ten times faster both ways, it raises the growth a few cycles later from 0.01 to 0.066, the most of 14 tried that pile up no residue. Over the last 20 of 200 more cycles the mean growth is 0.052 with that haste, and 0.01 without."}}, "rev-vdW-DF2, if every adsorbate crowds every other": {"50 to 125 °C": "no growth of ZrSi2", "150 to 225 °C": "no growth of ZrSi2, with solid SiC favoured", "250 to 425 °C": "no growth of ZrSi2, with solid C favoured", "450 to 475 °C": "self-limited growth, with solid C favoured", "500 to 575 °C": "self-limited growth", "600 to 650 °C": "self-limited growth; a dose converts or removes nearly all of the main solid within reach, so the amounts may depend on that assumed depth"}, "rev-vdW-DF2, if a metal atom can join or leave the film with one halogen, as at a kink": {"50 to 75 °C": "no growth of ZrSi2", "100 to 150 °C": "no growth of ZrSi2, with solid SiC favoured", "175 to 425 °C": "no growth of ZrSi2, with solid C favoured", "450 to 575 °C": "self-limited growth, with solid C favoured", "600 to 650 °C": "self-limited growth, with solid C favoured; a dose converts or removes nearly all of the main solid within reach, so the amounts may depend on that assumed depth"}}, "one_simulated_cycle": {"about": "Cycle 89 of rev-vdW-DF2's simulation at 450 °C, on each nm². Only the largest amounts are given.", "doses": [{"dose": "ZrI4", "gases_given_off_less_taken_up": {"SiI2(g)": 0.34, "ZrI4(g)": -0.21, "H2(g)": 0.05, "C2H2(g)": 0.024, "I(g)": 0.012}, "left_after_its_purge": {"Si*": 8.6, "C2*": 6.5, "SiCH3*": 2.7, "C*": 0.13, "SiI*": 0.12}, "change_in_solids": {"ZrSi2(s)": 0.21}}, {"dose": "SiH3CH3", "gases_given_off_less_taken_up": {"H2(g)": 2.0, "SiH3CH3(g)": -0.82, "C2H2(g)": 0.39, "SiI2(g)": 0.061}, "left_after_its_purge": {"Si*": 9.4, "C2*": 6.5, "SiCH3*": 2.8, "C*": 0.14}, "change_in_solids": {}}]}, "simulated_window_up_to_400_°C": {"rev-vdW-DF2": "none", "r²SCAN+rVV10": "none", "optB88-vdW": "none", "RPBE": "none", "agreement": "No functional has one.", "rev-vdW-DF2, if every adsorbate crowds every other": "none", "rev-vdW-DF2, if the steps whose tops weren't found have no barrier": "none", "rev-vdW-DF2, if a metal atom can join or leave the film with one halogen, as at a kink": "none"}}